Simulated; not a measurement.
{"formula": "Ga4SnSe7", "space_group": "Pc", "property": "relaxed structure and ground state", "method": {"name": "vdW-DF3-opt2", "program": "VASP 6.6.1", "in_general": "The crystal is relaxed with density functional theory in VASP, a plane-wave PAW code, using vdW-DF3-opt2, a nonlocal van der Waals functional, with spin. DFT starts from a learned potential's guess (PET-MAD or PET-OMat) where that lies near the starting structure, and from the starting structure too where the guess goes far. A few collinear magnetic orders are tried wherever a moment survives, and the relaxation keeps the starting symmetry unless such an order lowers it. All this is at 0 K, for perfectly ordered crystals, without zero-point energy, spin–orbit coupling or a Hubbard U. VASP gives the energies, forces and stresses, and our own optimiser moves the atoms and the cell, with the stress corrected for the finite cutoff."}, "structure": {"cell": {"a": 7.627, "b": 6.696, "c": 13.096, "beta": 107.11}, "sites": [["Ga", "2a", 0, 0.063, 0], ["Ga", "2a", 0.2515, 0.4229, 0.5081], ["Ga", "2a", 0.3756, 0.2482, 0.2432], ["Ga", "2a", 0.504, 0.0738, 0.0027], ["Sn", "2a", 0.8444, 0.3755, 0.1932], ["Se", "2a", 0.0911, 0.0599, 0.1956], ["Se", "2a", 0.2098, 0.245, 0.9197], ["Se", "2a", 0.3888, 0.4096, 0.6967], ["Se", "2a", 0.4939, 0.2707, 0.4408], ["Se", "2a", 0.6148, 0.0514, 0.1979], ["Se", "2a", 0.7288, 0.2742, 0.953], ["Se", "2a", 0.9513, 0.2774, 0.4357]], "relaxed_in": "vdW-DF3-opt2", "starting_structure": "a measured one from the Crystallography Open Database", "before_relaxation": {"space_group": "Pc", "cell": {"a": 7.577, "b": 6.666, "c": 13.023, "beta": 106.68}, "sites": [["Ga", "2a", 0, 0.0616, 0], ["Ga", "2a", 0.2491, 0.4235, 0.5075], ["Ga", "2a", 0.3723, 0.2482, 0.2421], ["Ga", "2a", 0.5039, 0.0732, 0.0023], ["Sn", "2a", 0.8464, 0.3718, 0.1912], ["Se", "2a", 0.09, 0.0601, 0.1941], ["Se", "2a", 0.2121, 0.2449, 0.9241], ["Se", "2a", 0.3688, 0.412, 0.6948], ["Se", "2a", 0.4854, 0.2689, 0.439], ["Se", "2a", 0.6092, 0.056, 0.1958], ["Se", "2a", 0.7288, 0.2666, 0.9505], ["Se", "2a", 0.9546, 0.2755, 0.4351]]}}, "values": {"volume_Å3_per_atom": 26.63, "density_g_per_cm3": 4.94, "formation_energy_eV_per_atom": -0.542, "band_gap_eV": 1.59, "least_direct_gap_eV": 1.59, "magnetic_order": "none"}, "measured": ["Measured at an unlisted temperature: a = 7.577 Å, b = 6.666 Å, c = 13.023 Å and β = 106.68° (Luo et al., Chemistry of Materials, 2014; COD 4001921). The relaxed volume is 1.4% larger. In the measured cell, the relaxed fractional coordinates put every atom within 0.13 Å of its measured place."], "notes_on_the_results": {"notes": ["Relaxed Ga₄SnSe₇: space group Pc, 24 atoms in the primitive cell, 26.63 Å³ per atom, 4.94 g/cm³", "Neighbours: Ga1, Ga2, Ga3 and Ga4 have 4 Se at 2.38 to 2.49 Å [GaSe₄ tetrahedron, angles 100 to 122°]. Sn has 4 Se at 2.80 to 3.11 Å [SnSe₄, all to one side, with angles of 78, 81, 82 and 155°]. Se1, Se5, Se6 and Se7 have 2 Ga at 2.41 to 2.46 Å (100 to 103° apart) and 1 Sn at 2.80 to 3.11 Å. Se2 and Se4 have 3 Ga at 2.44 to 2.49 Å. Se3 has 2 Ga at 2.38 Å (101° apart). The shortest Ga–Sn distance is 3.64 Å and Ga–Ga 3.68 Å.", "Formation energy: −0.542 eV per atom, from α-Ga (space group Cmce), white Sn (space group I4_1/amd; vdW-DF3-opt2 puts this form 13 meV per atom lower than grey Sn) and trigonal Se (space group P3_121).", "Magnetism: no moments survive from a start with parallel spins.", "Band gap (vdW-DF3-opt2): 1.59 eV, direct, at Γ. The valence bands are as high at the zone-boundary point k = (0.5, 0, 0), to within 0.01 eV. Here k is in the reciprocal axes of the conventional cell."]}, "run_times": {"this_calculation": ["The learned potential PET-MAD, first guess at the structure, which DFT may not use (24 atoms): 11 s on 4 vCPUs (AMD EPYC).", "VASP, vdW-DF3-opt2 single point, 2 runs (24 atoms): 73 s (12 k-points, spin-polarised, light settings) and 2.7 min (36 k-points) on 32 vCPUs (AMD EPYC).", "The learned potential PET-OMat, finite-difference Hessian to precondition DFT's relaxation (24 atoms): 13 s on 4 vCPUs (AMD EPYC).", "VASP, vdW-DF3-opt2 relaxation (24 atoms, 12 k-points, 5 steps): 6.5 min on 32 vCPUs (AMD EPYC).", "VASP, vdW-DF3-opt2 single point with band energies (24 atoms, 18 k-points, bands at 100 k-points): 7.3 min on 32 vCPUs (AMD EPYC).", "Together these used 9.4 vCPU-hours."]}}